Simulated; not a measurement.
{"formula": "Y5AgSe8", "space_group": "F-43m", "property": "Pockels effect", "method": {"name": "r²SCAN perturbation theory for χ⁽²⁾, the Raman tensors and the Born charges, and r²SCAN+rVV10 finite displacements for the vibrations at Γ, in a clamped cell at 0 K and at low optical frequency", "program": "The DFT code, with our own scripts for combining those by Veithen, Gonze and Ghosez's formula", "known_error": "In our tests on ten bulk crystals with gaps over 1.5 eV in r²SCAN, a main entry was typically 16% from the measured one and 0.6 to 1.3 times it, but three or four times off against films of AlN and GaN, and other entries were rougher."}, "notes": ["r is in Voigt's notation, with x, y and z along a, b and c. Symmetry gives the entries that aren't listed, and all change sign in the inverted crystal.", "Each largest value is over all polarisations of the light and directions of the field. The field's sense, which isn't given, is the one that makes r positive, and its parts' signs follow that.", "A field E changes the refractive index n by −n³rE/2.", "A direction in square brackets is a lattice vector's.", "The remaining notes are on the crystal's structure and ground state.", "r²SCAN+rVV10 puts Cu's and Ag's filled d levels too high, so such a compound's gap is typically 0.6 to 1.1 eV too narrow, and can close."], "structure": {"cell": {"a": 11.756}, "sites": [["Ag", "4a", 0, 0, 0], ["Y", "4c", 0.25, 0.25, 0.25], ["Y", "16e", 0.6296, 0.6296, 0.6296], ["Se", "16e", 0.3836, 0.3836, 0.3836], ["Se", "16e", 0.8691, 0.8691, 0.8691]], "relaxed_in": "r²SCAN+rVV10", "starting_structure": "a calculated one from the Alexandria database"}, "values": {"largest_r_pm_per_V": 0.18, "largest_n3r_pm_per_V": 2.61, "largest_n3r_over_the_permittivity_along_the_field_pm_per_V": 0.22, "of_the_largest_r": {"light_polarised": "along [111]", "field": "along [111]", "electrons_part_pm_per_V": 1.14, "ions_part_pm_per_V": -0.97, "clamped_permittivity_along_the_field": 11.9, "vibrations_that_give_most": [{"frequency_cm-1": 157, "part_pm_per_V": -1.19, "kinetic_energy": "52% on Se and 44% on Y"}, {"frequency_cm-1": 61, "part_pm_per_V": -0.48, "kinetic_energy": "54% on Ag, 30% on Se and 16% on Y"}, {"frequency_cm-1": 215, "part_pm_per_V": 0.41, "kinetic_energy": "50% on Se and 50% on Y"}]}, "r_pm_per_V": {"r41": -0.15}, "electrons_parts_pm_per_V": {"r41": -0.99}, "ions_parts_pm_per_V": {"r41": 0.84}, "refractive_index": 2.458}, "ground_state": {"method": "r²SCAN+rVV10", "program": "dft", "energy_above_hull_meV_per_atom": 64, "magnetic_order": "none"}, "notes_on_the_results": {"notes": ["The electrons' response keeps r²SCAN's own gap, which is about 2.0 eV on its k-mesh, though a mesh can miss the band edges. The cell is clamped, as above its acoustic resonances, so the part that a piezoelectric strain adds is left out.", "An assumed error of 0.06 eV/Å² in the force constants could change the largest r by about 0.04 pm/V.", "The product n³r is largest for about the same light and field as r.", "The ratio of n³r to the clamped permittivity along the field is largest for about the same light and field as r.", "The remaining notes are on the crystal's structure and ground state.", "Another structure of this formula, one built by analogy in space group I-4, lies 25 meV per atom below the crystal."]}, "run_times": {"this_property": ["r²SCAN DFPT Raman tensors and χ⁽²⁾ with their ground state (14 atoms, 3×3×3 k-mesh, further k-points of its own for the field's response): 3.3 min on 16 vCPUs (Intel Xeon).", "r²SCAN+rVV10 finite-difference Γ-point phonons with their ground state (14 atoms, 4×4×4 k-mesh): 32 s on 16 vCPUs (AMD EPYC).", "r²SCAN DFPT permittivity and Born charges with their ground state (14 atoms, 4×4×4 k-mesh, further k-points of its own for the field's response): 17 s on 16 vCPUs (AMD EPYC).", "Together these used 66 vCPU-minutes."]}}